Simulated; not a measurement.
{"formula": "NiCr2V3(PO4)6", "space_group": "P1", "property": "magnetic ground state among collinear orders", "method": {"name": "r²SCAN+U (U = 2.4 eV on Ni, 1 eV on Cr and 1 eV on V)", "program": "dft", "known_error": "On oxides and halides with a U in our tests, it told rightly whether a magnet has a net moment or is an antiferromagnet in 158 of 184, missed measured ordered moments by 0.3 μB on average, and gave an order to 10 of 11 that really have none. Its competing phases and elements may have used any of our builds. Put on one zero, their energies agreed within 0.13 meV per atom in nine of ten, but about one magnetic run in fifty ended in another state."}, "notes": ["The moments are spins alone, and a site's is that within a sphere whose radius is about 0.4 of its atom's shortest bond.", "A label such as Cr1 counts that element's sites, in the structure's order.", "In our tests on oxides, the gap in r²SCAN with a U missed measured ones by 0.5 eV on average, and was about as often too wide as too narrow.", "With a U, an order of the d orbitals can distort a crystal far more than it really does."], "caution": "Some of these results are doubtful; see the notes after them.", "structure": {"cell": {"a": 8.264, "b": 8.266, "c": 8.273, "alpha": 62.32, "beta": 62.14, "gamma": 62.16}, "sites": [["Ni", "1a", 0, 0, 0], ["Cr", "1a", 0.1427, 0.1428, 0.1423], ["Cr", "1a", 0.6409, 0.6389, 0.6417], ["V", "1a", 0.2819, 0.2854, 0.2822], ["V", "1a", 0.4968, 0.4951, 0.4983], ["V", "1a", 0.7828, 0.7819, 0.7875], ["P", "1a", 0.0957, 0.6899, 0.3907], ["P", "1a", 0.1887, 0.5972, 0.8915], ["P", "1a", 0.391, 0.0951, 0.6904], ["P", "1a", 0.598, 0.8913, 0.1914], ["P", "1a", 0.6887, 0.3885, 0.096], ["P", "1a", 0.893, 0.189, 0.5987], ["O", "1a", 0.0336, 0.6378, 0.8169], ["O", "1a", 0.0468, 0.2056, 0.3908], ["O", "1a", 0.089, 0.8921, 0.2443], ["O", "1a", 0.1406, 0.5363, 0.3129], ["O", "1a", 0.1624, 0.7491, 0.9578], ["O", "1a", 0.2031, 0.3906, 0.0432], ["O", "1a", 0.2441, 0.088, 0.8934], ["O", "1a", 0.2542, 0.6345, 0.4734], ["O", "1a", 0.3185, 0.138, 0.5356], ["O", "1a", 0.3917, 0.045, 0.2036], ["O", "1a", 0.3967, 0.5709, 0.7332], ["O", "1a", 0.4736, 0.2537, 0.6371], ["O", "1a", 0.5344, 0.3133, 0.1383], ["O", "1a", 0.5481, 0.891, 0.7043], ["O", "1a", 0.5708, 0.7325, 0.398], ["O", "1a", 0.633, 0.4717, 0.2544], ["O", "1a", 0.6417, 0.8145, 0.0364], ["O", "1a", 0.7001, 0.5438, 0.893], ["O", "1a", 0.734, 0.3971, 0.5708], ["O", "1a", 0.75, 0.9565, 0.1666], ["O", "1a", 0.8198, 0.0342, 0.6393], ["O", "1a", 0.8918, 0.2421, 0.0898], ["O", "1a", 0.8927, 0.6994, 0.5476], ["O", "1a", 0.9588, 0.1659, 0.7494]], "relaxed_in": "r²SCAN+U (U = 2.4 eV on Ni, 1 eV on Cr and 1 eV on V)", "starting_structure": "a calculated one from the Materials Project"}, "values": {"magnetic_order": "ferrimagnetic", "kind_of_order_is_decided_in_this_method": false, "net_moment_μB_per_formula_unit": 1.0, "magnetisation_T": 0.028, "site_moments_μB": {"Ni": 1.72, "Cr1": -2.48, "Cr2": 2.53, "V1": 1.47, "V2": -0.79, "V3": -1.46}, "list_of_orders": [{"order": "spins opposed in all of the Cr1–Ni pairs at 2.84 Å, all of the Cr1–V1 pairs at 2.85 Å, all of the Cr2–V2 pairs at 2.88 Å, none of the V1–V2 pairs at 4.24 Å and all of the Ni–V3 pairs at 4.29 Å", "energy_meV_per_magnetic_atom": -6.4}, {"order": "spins opposed in none of the Cr1–Ni pairs at 2.84 Å, all of the Cr1–V1 pairs at 2.85 Å, all of the Cr2–V2 pairs at 2.88 Å, none of the V1–V2 pairs at 4.24 Å and none of the Ni–V3 pairs at 4.29 Å", "energy_meV_per_magnetic_atom": -5.9}, {"order": "Cr opposed to Ni and V (spins opposed in all of the Cr1–Ni pairs at 2.84 Å, all of the Cr1–V1 pairs at 2.85 Å, all of the Cr2–V2 pairs at 2.88 Å, none of the V1–V2 pairs at 4.24 Å and none of the Ni–V3 pairs at 4.29 Å)", "energy_meV_per_magnetic_atom": -5.8}, {"order": "the ground state's order (spins opposed in all of the Cr1–Ni pairs at 2.84 Å, all of the Cr1–V1 pairs at 2.85 Å, all of the Cr2–V2 pairs at 2.88 Å, all of the V1–V2 pairs at 4.24 Å and all of the Ni–V3 pairs at 4.29 Å)", "energy_meV_per_magnetic_atom": -3.5}, {"order": "parallel spins", "energy_meV_per_magnetic_atom": 0}]}, "ground_state": {"method": "r²SCAN+U", "program": "dft", "energy_above_hull_meV_per_atom": 69}, "notes_on_the_results": {"notes": ["By their coarse meshes of k-points, the list's energies can be several meV off.", "The crystal's structure is within 0.1 Å of space group R3.", "The crystal's relaxation began in space group R3 with 36 atoms in the primitive cell, and didn't keep that symmetry.", "The magnetic order is undecided, since the lowest states are too close to rank with confidence. One of them has opposed spins and no net moment, and the values are for another. Spins are opposed in all of the Cr1–V1 pairs at 2.80 Å and in all of the Cr1–Ni pairs at 2.84 Å.", "No state is clearly lower than this one, of those found from 48 collinear starts. The list's distances and energies, per Ni or Cr or V atom, are from rougher runs with fewer k-points, on the structure relaxed from parallel spins. With the two compared states relaxed and with the full k-points, this state lies 8.1 meV per Ni or Cr or V atom below parallel spins. The order that is lowest in the list has no final run to set against this one, so the pattern of the opposed spins is in doubt. The list leaves out further states, from −5.8 up.", "The electrons with a U may settle in several states, and this is the lowest that a search found in this cell. The orbitals with a U have less symmetry than the starting structure, and the atoms were free to follow. A run that starts from free atoms' orbitals, with high parallel spins, ends instead in a metal. That lies 11 meV per atom above the lowest state that a search of the orbitals finds, with both on a starting guess that a learned potential had relaxed and DFT hadn't."]}}